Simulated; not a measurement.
{"formula": "Rb2KLuI6", "space_group": "Fm-3m", "property": "relaxed structure and formation energy", "method": {"name": "r²SCAN+rVV10", "program": "our DFT code"}, "notes": ["A learned potential took the relaxation's first steps, and DFT finished it. No distortion of lower symmetry was looked for, except any that an order of spins or orbitals brings, so the crystal may be unstable against one.", "The values with spin–orbit coupling rest on a further run, with no atom moved. All the others leave it out. In our tests on six compounds, our DFT code and VASP differed by 0.01 eV per atom on average in the coupling's effect on the formation energy.", "The hull is built from a list of measured and predicted phases of these elements, in the same method. Most of those were relaxed by a learned potential and then loosely by DFT, which in a few left the potential's cell as it was.", "The formation energy is relative to bcc Rb, bcc K, hcp Lu (ferromagnetic in r²SCAN+rVV10, unlike the real metal; the moments lower that metal by about 25 meV per Lu atom) and solid I₂.", "Our list of phases has no other structure of this formula, so none was compared.", "The gap of a halide in r²SCAN+rVV10 is typically 25 to 35% too narrow, by our tests.", "With spin–orbit coupling a gap in r²SCAN+rVV10 is usually too narrow, so it needn't be nearer the real one than the gap without."], "structure": {"cell": {"a": 12.381}, "sites": [["Rb", "8c", 0.25, 0.25, 0.25], ["K", "4a", 0, 0, 0], ["Lu", "4b", 0.5, 0.5, 0.5], ["I", "24e", 0.2627, 0, 0]], "relaxed_in": "r²SCAN+rVV10", "before_relaxation": {"source": "a guess, made by putting other elements into a known structure and scaling its cell", "space_group": "Fm-3m", "cell": {"a": 12.593}, "sites": [["Rb", "8c", 0.25, 0.25, 0.25], ["K", "4a", 0, 0, 0], ["Lu", "4b", 0.5, 0.5, 0.5], ["I", "24e", 0.2687, 0, 0]]}}, "values": {"formation_energy_eV_per_atom": -1.584, "energy_above_hull_meV_per_atom": 74, "cohesive_energy_eV_per_atom": 3.17, "band_gap_eV": 3.92, "gap_is_direct": true, "least_direct_gap_eV": 3.92, "density_g_per_cm3": 4.01, "volume_Å3_per_atom": 47.45, "magnetic_order": "none", "formation_energy_with_spin_orbit_eV_per_atom": -1.568, "band_gap_with_spin_orbit_eV": 3.68, "least_direct_gap_with_spin_orbit_eV": 3.68, "dimensions_of_bonding": 3, "is_polar": false, "nearest_neighbours_Å": {"Lu–I": 2.94, "K–I": 3.25, "Rb–I": 4.38}, "neighbours": {"Rb": "12 I at 4.38 Å [RbI₁₂ cuboctahedron]", "K": "6 I at 3.25 Å [KI₆ octahedron]", "Lu": "6 I at 2.94 Å [LuI₆ octahedron]", "I": "1 Lu at 2.94 Å, 1 K at 3.25 Å and 4 Rb at 4.38 Å"}, "lowest_mixture_of_other_formulas": [{"formula": "Rb3LuI6", "space_group": "P4_2/m", "share_of_atoms": 0.667, "formation_energy_eV_per_atom": -1.67, "structure_is_by_analogy": true}, {"formula": "K3LuI6", "space_group": "P2_1/c", "share_of_atoms": 0.333, "formation_energy_eV_per_atom": -1.632, "structure_is_by_analogy": true}], "energy_above_that_mixture_meV_per_atom": 74}, "notes_on_the_results": {"notes": ["No moments survive from a start with parallel spins.", "The band gap is direct, at Γ."], "on_the_method": {"known_error": "On compounds with a large volume per atom in our tests, it missed measured formation enthalpies by 0.06 eV per atom and volumes by 1.7% on average. Its competing phases and elements may have used any of our builds. Put on one zero, their energies agreed within 0.13 meV per atom in nine of ten, but about one magnetic run in fifty ended in another state."}}, "run_times": {"relaxation_and_ground_state": ["The learned potential PET-MAD, first guess at the structure, which DFT may not use (10 atoms): 8 s on 4 vCPUs (Intel Xeon).", "Our DFT code, r²SCAN+rVV10 single point, 2 runs (10 atoms): 10 s (16 k-points) and 23 s (3×3×3 k-mesh, spin-polarised) on 4 vCPUs (Intel Xeon).", "Our DFT code, r²SCAN+rVV10 relaxation (10 atoms, 3×3×3 k-mesh, 5 steps): 25 s on 4 vCPUs (Intel Xeon).", "Our DFT code, r²SCAN+rVV10 relaxation (10 atoms, 5×5×5 k-mesh, 2 steps): 6 s on 16 vCPUs (Intel Xeon).", "Our DFT code, r²SCAN+rVV10 single point with band energies, 2 runs (10 atoms, 3×3×3 k-mesh): 11 s (bands at 22 k-points) and 15 s (bands at 2 k-points) on 4 vCPUs.", "Our DFT code, r²SCAN+rVV10+SOC single point with band energies, 2 runs (10 atoms, 16 k-points): 10 s (with a search for the band edges over many further k-points) and 16 s (bands at 8 k-points) on 16 vCPUs (Intel Xeon).", "Together these used 15 vCPU-minutes."]}}